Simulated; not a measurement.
{"formula": "AgSc(SeO4)2", "space_group": "C2/m", "property": "phonon spectrum", "method": {"name": "harmonic phonons by finite displacements in r²SCAN", "program": "The DFT code for the forces and phonopy 4.13 for the dynamical matrices, with our own scripts for the force constants, their interpolation and the sums", "known_error": "In our tests of r²SCAN on insulators without moments, the highest optical frequency at Γ, without any longitudinal shift, was typically 1.3% from the measured one (91 crystals) and the entropy at 298 K 1.2% (62), with nine in ten within about 6 and 4%, but one soft polar mode was 30% too low. Those tests had phonopy's usual interpolation, and not this one, which hasn't been tested against measurement. It's least sure for the softest sound waves, which it can make too stiff or too soft, and so for the displacements, above all in layers, chains or molecules."}, "notes": ["The force constants are from frozen waves at 6 distinct wavevectors, on a superlattice that is at least 10 Å across. 2 further waves were calculated apart, and the interpolation doesn't use them.", "The LO–TO splitting is from Born charges and ε∞ found by perturbation theory with r²SCAN.", "The optical frequencies at Γ are without the shift of the longitudinal modes.", "The sums over the modes are given whether or not the crystal survives to each temperature, and leave out anharmonicity and thermal expansion.", "An instability between the calculated wavevectors could be missed, as could a weak one to a uniform strain.", "The Debye temperature is that of a Debye spectrum with the same mean frequency, and can lie far from the usual one, which rests on the sound waves.", "Wavevectors q are in the reciprocal axes of the conventional cell.", "The remaining notes are on the crystal's structure and ground state.", "r²SCAN puts Cu's and Ag's filled d levels too high, so such a compound's gap is typically 0.8 to 1.5 eV too narrow, and can close."], "structure": {"cell": {"a": 8.59, "b": 5.611, "c": 7.308, "beta": 91.4}, "sites": [["Ag", "2a", 0, 0, 0], ["Sc", "2c", 0, 0, 0.5], ["Se", "4i", 0.3531, 0, 0.2694], ["O", "4i", 0.233, 0, 0.4414], ["O", "4i", 0.2693, 0, 0.0695], ["O", "8j", 0.0337, 0.2614, 0.7061]], "relaxed_in": "r²SCAN", "starting_structure": "a calculated one, made by putting other elements into a structure from the Materials Project or the Crystallography Open Database and relaxing it with the learned potential PET-OMat"}, "values": {"has_imaginary_modes": false, "highest_frequency_cm-1": 964, "optical_frequencies_at_gamma_cm-1": [38, 85, 88, 90, 94, 97, 141, 145, 158, 182, 217, 240, 246, 269, 328, 330, 340, 344, 365, 381, 384, 390, 408, 465, 477, 786, 796, 812, 825, 868, 893, 922, 956], "highest_longitudinal_frequency_at_gamma_cm-1": 964, "frequencies_at_zone_boundary_cm-1": {"q = (1, 0, 0)": [20, 30, 44, 65, 75, 96, 99, 124, 135, 152, 155, 156, 180, 196, 225, 241, 255, 302, 335, 336, 351, 374, 380, 401, 410, 415, 467, 495, 791, 798, 838, 860, 866, 917, 942, 949], "q = (1, 0, 1/2)": [26, 48, 64, 77, 77, 82, 98, 107, 114, 149, 153, 172, 192, 195, 236, 239, 244, 294, 333, 337, 345, 378, 384, 406, 406, 409, 463, 500, 789, 800, 839, 862, 865, 927, 930, 948], "q = (0, 0, 1/2)": [26, 29, 48, 57, 63, 69, 88, 107, 114, 122, 163, 164, 180, 198, 243, 257, 272, 321, 335, 342, 366, 366, 380, 389, 392, 405, 477, 505, 785, 796, 811, 826, 892, 893, 959, 961], "q = (1/2, 1/2, 0)": [37, 38, 62, 81, 86, 88, 113, 119, 131, 148, 173, 180, 190, 210, 226, 235, 245, 316, 320, 333, 361, 369, 381, 403, 407, 434, 452, 484, 806, 812, 814, 864, 871, 932, 933, 940], "q = (1/2, 1/2, 1/2)": [45, 54, 63, 71, 75, 99, 104, 128, 134, 156, 173, 174, 178, 210, 233, 234, 246, 311, 325, 330, 359, 370, 377, 395, 418, 426, 462, 480, 803, 816, 821, 855, 869, 920, 936, 946]}, "dispersion_cm-1": {"(ζ, 0, 0)": {"ζ = 0": [0, 0, 0, 38, 85, 88, 90, 94, 97, 141, 145, 158, 182, 217, 246, 269, 283, 328, 335, 341, 344, 365, 381, 390, 408, 427, 475, 477, 786, 796, 825, 855, 893, 901, 949, 956], "ζ = 1/2*": [23, 29, 58, 64, 71, 89, 95, 103, 108, 141, 154, 167, 187, 207, 219, 251, 286, 305, 327, 337, 366, 371, 379, 391, 411, 415, 461, 498, 788, 798, 833, 856, 876, 914, 943, 956], "ζ = 1": [20, 30, 44, 65, 75, 96, 99, 124, 135, 152, 155, 156, 180, 196, 225, 241, 255, 302, 335, 336, 351, 374, 380, 401, 410, 415, 467, 495, 791, 798, 838, 860, 866, 917, 942, 949]}, "(0, ζ, 0)": {"ζ = 0": [0, 0, 0, 46, 85, 88, 90, 94, 99, 141, 145, 161, 182, 217, 240, 269, 312, 328, 330, 340, 365, 381, 382, 384, 390, 412, 465, 477, 796, 812, 825, 868, 893, 906, 922, 956], "ζ = 1/2*": [40, 47, 62, 83, 88, 92, 115, 126, 133, 144, 163, 173, 190, 201, 220, 246, 277, 308, 326, 327, 354, 370, 374, 402, 409, 429, 466, 474, 803, 809, 827, 862, 876, 930, 931, 936], "ζ = 1": [20, 30, 44, 65, 75, 96, 99, 124, 135, 152, 155, 156, 180, 196, 225, 241, 255, 302, 335, 336, 351, 374, 380, 401, 410, 415, 467, 495, 791, 798, 838, 860, 866, 917, 942, 949]}, "(0, 0, ζ)": {"ζ = 0": [0, 0, 0, 38, 86, 90, 94, 97, 100, 141, 145, 158, 182, 217, 243, 246, 269, 328, 331, 344, 365, 366, 381, 390, 391, 408, 477, 504, 786, 796, 812, 825, 892, 893, 956, 964], "ζ = 1/4*": [20, 26, 34, 37, 74, 82, 93, 103, 105, 131, 151, 170, 177, 208, 243, 252, 270, 324, 334, 343, 366, 366, 380, 390, 391, 406, 477, 504, 786, 796, 811, 825, 892, 893, 957, 963], "ζ = 1/2": [26, 29, 48, 57, 63, 69, 88, 107, 114, 122, 163, 164, 180, 198, 243, 257, 272, 321, 335, 342, 366, 366, 380, 389, 392, 405, 477, 505, 785, 796, 811, 826, 892, 893, 959, 961]}}, "density_of_states": {"bin_width_cm-1": 50, "percent_of_modes": [6, 12, 10, 9, 6, 4, 8, 11, 5, 5, 0, 0, 0, 0, 0, 2, 7, 5, 7, 1]}, "mean_frequency_cm-1": 376, "mean_frequency_by_element_cm-1": {"Ag": 69, "Sc": 272, "Se": 336, "O": 437}, "debye_temperature_of_the_mean_frequency_K": 721, "widest_gap_cm-1": 278, "branch_groups": [{"branches": 26, "range_cm-1": [0, 436], "kinetic_energy_percent": {"O": 61, "Se": 17, "Ag": 12, "Sc": 11}}, {"branches": 2, "range_cm-1": [452, 507], "kinetic_energy_percent": {"O": 71, "Se": 19}}, {"branches": 8, "range_cm-1": [785, 964], "kinetic_energy_percent": {"O": 85, "Se": 15}}], "zero_point_energy_meV_per_atom": 69.9, "vibrational_free_energy_meV_per_atom": {"50 K": 69, "100 K": 66, "200 K": 54, "298 K": 33, "600 K": -65, "1000 K": -248}, "vibrational_entropy_J_per_K_mol_atoms": {"50 K": 3.2, "100 K": 8.0, "200 K": 16.6, "298 K": 23.3, "600 K": 37.9, "1000 K": 49.9}, "isochoric_heat_capacity_J_per_K_mol_atoms": {"50 K": 4.8, "100 K": 9.5, "200 K": 15.3, "298 K": 18.5, "600 K": 22.6, "1000 K": 24.0}, "isochoric_specific_heat_at_298_K_J_per_g_K": 0.507, "mean_on_site_force_constant_N_per_m": {"Ag": 44, "Sc": 237, "Se": 931, "O": 262}, "rms_displacement_along_one_axis_at_298_K_Å": {"Ag": 0.179, "Sc": 0.101, "Se": 0.101, "O": 0.139}, "rms_displacement_along_one_axis_at_0_K_Å": {"Ag": 0.055, "Sc": 0.045, "Se": 0.039, "O": 0.067}, "rms_displacement_by_axis_at_298_K_Å": {"Ag": {"a": 0.168, "b": 0.227, "c": 0.127}, "Sc": {"a": 0.098, "b": 0.086, "c": 0.118}, "Se": {"a": 0.107, "b": 0.084, "c": 0.111}, "O": {"a": 0.144, "b": 0.132, "c": 0.141}}}, "ground_state": {"method": "r²SCAN", "program": "dft", "energy_above_hull_meV_per_atom": 12, "magnetic_order": "none"}, "notes_on_the_results": {"notes": ["For the interpolation, each force constant, apart from the dipoles' part, which is summed by Ewald's method, is shared among its pair's periodic images, with weights that fall as the seventh power of their distance, and the shares are then adjusted to meet Born and Huang's conditions of rotational invariance and zero stress. That leaves the modes at the superlattice's own wavevectors as they were calculated.", "Calculated apart, the lowest mode is 21 cm⁻¹ at q = (1/2, 0, −1/2), where the interpolation gives 25, and 27 cm⁻¹ at q = (1/3, 0, −1/6), where the interpolation gives 27.", "The zone's boundary is listed only where a wave doubles the cell. The softest mode there has 57% of its kinetic energy on Ag, 23% on O and 12% on Se. Ag moves furthest.", "The dispersion's lines are in the reciprocal axes of the conventional cell, and run from Γ up to the wave that doubles the primitive cell. A point with * is interpolated, which is least sure for the lowest branches, and can make a real mode imaginary, or an imaginary one real. At ζ = 0 the longitudinal modes have their shift for that direction."]}, "run_times": {"this_property": ["r²SCAN single point, 29 runs (12 atoms): from 10 s (96 k-points) to 28 s (128 k-points) on 4 vCPUs (AMD EPYC), summing to 11 min.", "r²SCAN single point, 96 runs: from 11 s (24 atoms, 64 k-points) to 49 s (72 atoms, 15 k-points) on 16 vCPUs, summing to 34 min.", "r²SCAN DFPT permittivity and Born charges with their ground state (12 atoms, 96 k-points, further k-points of its own for the field's response): 12 s on 16 vCPUs (AMD EPYC).", "phonopy, phonon spectrum and thermal properties from given force constants (12 atoms): 9 s on 4 vCPUs (Intel Xeon).", "phonopy, phonon spectrum and thermal properties from given force constants (12 atoms): 22 s on 1 vCPU (Intel Xeon).", "phonopy, phonon density of states from given force constants (12 atoms): 9 s on 1 vCPU (Intel Xeon).", "phonopy, phonon dispersion from given force constants (12 atoms): 1 s on 1 vCPU (Intel Xeon).", "Together these used 9.8 vCPU-hours."]}}